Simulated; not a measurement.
{"formula": "Hf4MnZn3", "space_group": "P4/mmm", "property": "relaxed structure and formation energy", "method": {"name": "r²SCAN", "program": "dft", "known_error": "On alloys and other crystals with few anions or none in our tests, it missed measured formation enthalpies by 0.05 eV per atom and volumes by 1.5% on average. Its competing phases and elements may have used any of our builds. Put on one zero, their energies agreed within 0.13 meV per atom in nine of ten, but about one magnetic run in fifty ended in another state."}, "notes": ["A learned potential took the relaxation's first steps, and DFT finished it. No distortion of lower symmetry was looked for, except any that an order of spins or orbitals brings, so the crystal may be unstable against one.", "The values with spin–orbit coupling rest on a further run, with no atom moved. All the others leave it out.", "The hull is built from a list of measured and predicted phases of these elements, in the same method. Most of those were relaxed by a learned potential and then loosely by DFT, which in a few left the potential's cell as it was.", "In our tests the cohesive energies of 22 transition metals missed by 0.4 eV per atom on average, and a compound carries its elements' errors in proportion.", "The states at the Fermi level are averaged over about 0.1 eV.", "A label such as Hf1 counts that element's sites, in the structure's order.", "The formation energy is relative to hcp Hf, antiferromagnetic δ-Mn (lower in r²SCAN than its usual form) and hcp Zn.", "Our list of phases has no other structure of this formula, so none was compared."], "values": {"formation_energy_eV_per_atom": -0.207, "energy_above_hull_meV_per_atom": 21, "cohesive_energy_eV_per_atom": 4.34, "band_gap_eV": 0.0, "states_at_fermi_level_per_eV_per_atom": 0.36, "unenhanced_sommerfeld_coefficient_mJ_per_K2_per_mol_of_atoms": 0.84, "density_g_per_cm3": 11.66, "volume_Å3_per_atom": 17.17, "magnetic_order": "none", "formation_energy_with_spin_orbit_eV_per_atom": -0.21, "band_gap_with_spin_orbit_eV": 0.0, "states_at_fermi_level_with_spin_orbit_per_eV_per_atom": 0.36, "dimensions_of_bonding": 3, "is_polar": false, "nearest_neighbours_Å": {"Hf–Mn": 2.73, "Hf–Zn": 2.83}, "neighbours": {"Hf1": "4 Mn at 2.73 Å, 4 Zn at 2.86 Å and 6 Hf (1 at 2.99, 4 at 3.24 and 1 at 3.38 Å)", "Hf2": "8 Zn (4 at 2.83 and 4 at 2.84 Å) and 6 Hf (4 at 3.24, 1 at 3.37 and 1 at 3.38 Å)", "Mn": "8 Hf at 2.73 Å and 2 Zn at 3.20 Å", "Zn1": "8 Hf at 2.84 Å and 4 Zn at 3.24 Å", "Zn2": "8 Hf (4 at 2.83 and 4 at 2.86 Å), 1 Mn at 3.20 Å and 4 Zn at 3.24 Å"}, "shortest_distances_of_other_pairs_Å": {"Mn–Mn": 3.24}, "lowest_mixture_of_other_formulas": [{"formula": "Hf6Zn7", "space_group": "R-3m", "share_of_atoms": 0.508, "formation_energy_eV_per_atom": -0.256, "structure_is_from": "OQMD"}, {"formula": "Hf2Zn", "space_group": "I4/mmm", "share_of_atoms": 0.305, "formation_energy_eV_per_atom": -0.202, "structure_is_from": "the Materials Project"}, {"formula": "HfMn2", "space_group": "P6_3/mmc", "share_of_atoms": 0.188, "formation_energy_eV_per_atom": -0.192, "structure_is_from": "the Materials Project"}], "energy_above_that_mixture_meV_per_atom": 21}, "structure": {"cell": {"a": 3.236, "c": 13.121}, "sites": [["Hf", "2g", 0, 0, 0.114], ["Hf", "2g", 0, 0, 0.3717], ["Mn", "1c", 0.5, 0.5, 0], ["Zn", "1d", 0.5, 0.5, 0.5], ["Zn", "2h", 0.5, 0.5, 0.2442]], "relaxed_in": "r²SCAN", "before_relaxation": {"source": "a calculated one from the Alexandria database", "space_group": "P4/mmm", "cell": {"a": 3.248, "c": 13.256}, "sites": [["Hf", "2g", 0, 0, 0.1133], ["Hf", "2g", 0, 0, 0.3717], ["Mn", "1c", 0.5, 0.5, 0], ["Zn", "1d", 0.5, 0.5, 0.5], ["Zn", "2h", 0.5, 0.5, 0.2446]]}}, "notes_on_the_results": {"notes": ["The relaxed crystal is itself among the listed phases, one from Alexandria.", "This is the lowest state found from 11 collinear starts. With the two compared states relaxed and with the full k-points, this state lies 155 meV per Mn below parallel spins."]}, "run_times": {"relaxation_and_ground_state": ["The learned potential PET-OMat, first guess at the structure, which DFT may not use (8 atoms): 13 s on 4 vCPUs (Intel Xeon).", "r²SCAN single point, 17 runs: from 10 s (8 atoms, 324 k-points, light settings) to 76 s (16 atoms, 128 k-points, spin-polarised, light settings) on 4 vCPUs (AMD EPYC), summing to 9.1 min.", "r²SCAN single point, 11 runs (spin-polarised): from 8 s (16 atoms, 200 k-points, light settings) to 64 s (32 atoms, 108 k-points, light settings) on 16 vCPUs (AMD EPYC), summing to 4.6 min.", "r²SCAN relaxation (8 atoms, 256 k-points, 5 steps): 21 s on 4 vCPUs (AMD EPYC).", "r²SCAN relaxation, 3 runs (spin-polarised, 7 steps): from 19 s (8 atoms, 256 k-points) to 32 s (16 atoms, 128 k-points) on 16 vCPUs (AMD EPYC), summing to 81 s.", "r²SCAN single point (8 atoms, 256 k-points, spin-polarised, light settings): 33 s on 4 vCPUs (AMD EPYC).", "r²SCAN single point with band energies (8 atoms, 324 k-points, bands at 175 k-points): 21 s on 4 vCPUs (AMD EPYC).", "r²SCAN single point with density of states (8 atoms, 243 k-points, 1,944-point k-mesh for the density of states): 19 s on 4 vCPUs (AMD EPYC).", "r²SCAN+SOC single point with density of states (8 atoms, 243 k-points, 1,944-point k-mesh for the density of states): 32 s on 16 vCPUs (AMD EPYC).", "Together these used 2.4 vCPU-hours."]}}